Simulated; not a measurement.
{"formula": "C12H12CdI2N6", "space_group": "P-1", "property": "refractive index and optical absorption", "method": {"name": "r²SCAN+rVV10 by independent particles, moved to HSE06's gap, without excitons, local fields, phonons or spin–orbit coupling", "program": "dft", "known_error": "In our tests on 54 crystals with direct gaps over 1.2 eV, it missed the refractive index measured below the gap by 3% on average, while Abbe numbers were about a quarter too high, and absorption near the edge was often only half the measured."}, "notes": ["Local fields would lower the index and the absorption most for light polarised perpendicular to its layers. In our tests on four layered semiconductors, that index less the one within the layers was 0.2 to 0.6 too high, so a large birefringence may be half the real one, and a small one many times too small or of the wrong sign. If p, d or f levels of I form a band edge, spin–orbit coupling mixes them, which can brighten a weak or forbidden transition, though not one that parity forbids, and can shrink the spread between polarisations.", "The onsets share the error of HSE06's gap. In our tests on 150 semiconductors to which it gave 1 to 4 eV, HSE06 missed the measured gap by 0.3 eV on average, and was up to about 1 eV too narrow in ionic ones.", "Coordinates of k are in the reciprocal axes of the conventional cell.", "The remaining notes are on the crystal's structure and ground state.", "The gap in r²SCAN+rVV10 is typically 20 to 30% too narrow, by our tests."], "caution": "Some of these results are doubtful; see the notes after them.", "values": {"refractive_index_at_long_wavelengths": 1.98, "electronic_permittivity": 3.91, "refractive_index_at_589_nm": 2.12, "refractive_index_at_589_nm_by_polarisation": {"at 26° from a": 1.78, "at 39° from c": 1.94, "at 42° from b": 2.55}, "birefringence_at_long_wavelengths": 0.549, "birefringence_at_589_nm": 0.766, "abbe_number": null, "onset_of_direct_absorption_at_1_per_μm_eV": 2.86, "onset_above_band_gap_eV": 0.53, "onset_of_direct_absorption_at_10_per_μm_eV": 3.09, "direct_absorption_at_589_nm_per_μm": 0, "efficiency_of_an_ideal_solar_cell_0.5_μm_thick_by_direct_absorption_percent": 8.3}, "structure": {"cell": {"a": 4.063, "b": 7.872, "c": 12.34, "alpha": 91.58, "beta": 92.91, "gamma": 97.23}, "sites": [["Cd", "1a", 0, 0, 0], ["C", "2i", 0.0138, 0.6558, 0.8379], ["C", "2i", 0.0005, 0.4434, 0.2575], ["C", "2i", 0.1505, 0.1233, 0.2587], ["C", "2i", 0.1795, 0.227, 0.3537], ["C", "2i", 0.26, 0.2675, 0.5587], ["C", "2i", 0.3009, 0.1655, 0.4582], ["N", "2i", 0.0562, 0.1828, 0.1637], ["N", "2i", 0.0963, 0.3862, 0.3529], ["N", "2i", 0.442, 0.0271, 0.4511], ["H", "2i", 0.0665, 0.4275, 0.7442], ["H", "2i", 0.0177, 0.3134, 0.5557], ["H", "2i", 0.0867, 0.6069, 0.9155], ["H", "2i", 0.2051, -0.0078, 0.2603], ["H", "2i", 0.2977, 0.1934, 0.6303], ["H", "2i", 0.4434, 0.3827, 0.5636], ["I", "2i", 0.5146, 0.2222, 0.9012]], "relaxed_in": "r²SCAN+rVV10", "starting_structure": "a measured one from the Crystallography Open Database"}, "ground_state": {"method": "r²SCAN+rVV10", "program": "dft", "energy_above_hull_meV_per_atom": 249, "magnetic_order": "none"}, "notes_on_the_results": {"notes": ["Every transition is moved up by 0.70 eV, which makes the least direct gap 2.33 eV, as in HSE06. That is also its band gap.", "The transition across r²SCAN+rVV10's least direct gap, at the zone-boundary point k = (0, 0.5, 0), is weak: its Kane energy 2|p|²/m is 0.09 eV, as a mean over polarisations. The first transition at that point whose mean Kane energy is 1 eV or more lies 1.19 eV higher.", "Direct absorption that is under 1 per μm, but can still matter in a thick piece, begins at the least direct gap of 2.33 eV.", "Some polarisation reaches 1 per μm at 2.35 eV, but from 2.45 to 2.80 eV none does, and only at 3.40 eV do they all. The first polarisation lies at 33° from c and the last at 35° from a, 71° apart. In between, the strongest absorption falls back to 0.48 per μm, at 2.75 eV.", "Up to 9 eV, the mean ε₂, smoothed, has peaks of 6.5 at 3.5 eV, 1.9 at 5.3 eV, 4.5 at 6.2 eV and 3.3 at 7.2 eV.", "The mean index rises by 0.1510 from 656 to 486 nm, for an Abbe number of 7.4, which doesn't count, since the crystal absorbs at or near those wavelengths.", "Sunlight (AM1.5G) offers 8.6 mA/cm² above the band gap of 2.33 eV, of which a film 500 nm thick on a mirror, with no reflection at its front, absorbs 4.5. With only the radiative loss of a perfect absorber with that gap, a film's efficiency would be 8.3%.", "Spin–orbit coupling, which is left out, narrows the least direct gap by 0.10 eV, and may move the onsets by as much.", "A weaker band lies below the main absorption, and the onset at 1 per μm may be either's."]}, "run_times": {"this_property": ["HSE06 single point with band energies (33 atoms, 30 k-points, bands at 7 k-points): 38 s on 16 vCPUs (AMD EPYC).", "r²SCAN+rVV10 single point with independent-particle optics, 2 runs (33 atoms, 48 k-points): 20 s (1 k-point for the optics, 45 empty bands) and 5.3 min (89 empty bands) on 16 vCPUs (AMD EPYC).", "Together these used 1.7 vCPU-hours."]}}